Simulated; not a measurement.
{"formula": "Na4Ga2S5", "space_group": "P2_1/c", "property": "refractive index and optical absorption", "method": {"name": "r²SCAN by independent particles, moved to HSE06's gap, without excitons, local fields, phonons or spin–orbit coupling", "program": "dft", "known_error": "In our tests on 54 crystals with direct gaps over 1.2 eV, it missed the refractive index measured below the gap by 3% on average, while Abbe numbers were about a quarter too high, and absorption near the edge was often only half the measured."}, "notes": ["The onsets share the error of HSE06's gap. In our tests on 150 semiconductors to which it gave 1 to 4 eV, HSE06 missed the measured gap by 0.3 eV on average, and was up to about 1 eV too narrow in ionic ones.", "The remaining notes are on the crystal's structure and ground state.", "The gap in r²SCAN is typically 20 to 30% too narrow, by our tests."], "values": {"refractive_index_at_long_wavelengths": 2.05, "electronic_permittivity": 4.21, "refractive_index_at_589_nm": 2.13, "refractive_index_at_589_nm_by_polarisation": {"at 32° from c": 2.1, "along b": 2.12, "at 33° from a": 2.17}, "birefringence_at_long_wavelengths": 0.063, "birefringence_at_589_nm": 0.073, "abbe_number": 19, "onset_of_direct_absorption_at_1_per_μm_eV": 3.77, "onset_above_band_gap_eV": 0.09, "onset_of_direct_absorption_at_10_per_μm_eV": 4.41, "direct_absorption_at_589_nm_per_μm": 0, "efficiency_of_an_ideal_solar_cell_0.5_μm_thick_by_direct_absorption_percent": 0.4}, "structure": {"cell": {"a": 7.966, "b": 6.113, "c": 19.849, "beta": 91.26}, "sites": [["Na", "4e", 0.077, 0.2442, 0.0435], ["Na", "4e", 0.1109, 0.5025, 0.2006], ["Na", "4e", 0.3464, 0.5226, 0.7832], ["Na", "4e", 0.4027, 0.5397, 0.6024], ["Ga", "4e", 0.1661, 0.0672, 0.8658], ["Ga", "4e", 0.3456, 0.5864, 0.9636], ["S", "4e", 0.0914, 0.0227, 0.1728], ["S", "4e", 0.1346, 0.0702, 0.4024], ["S", "4e", 0.2576, 0.5635, 0.4706], ["S", "4e", 0.3684, 0.014, 0.7928], ["S", "4e", 0.3892, 0.0242, 0.5745]], "relaxed_in": "r²SCAN", "starting_structure": "a calculated one from the Materials Project"}, "ground_state": {"method": "r²SCAN", "program": "dft", "energy_above_hull_meV_per_atom": 0, "magnetic_order": "none"}, "notes_on_the_results": {"notes": ["Every transition is moved up by 0.48 eV, which makes the least direct gap 3.68 eV, as in HSE06. That is also its band gap.", "The transition across r²SCAN's least direct gap, at Γ, is allowed: its Kane energy 2|p|²/m is 2.75 eV, as a mean over polarisations.", "Some polarisation reaches 1 per μm at 3.69 eV, and at 4.07 eV all of them do, a spread of 0.37 eV. The first polarisation lies along b and the last at 21° from a, 90° apart.", "Up to 11 eV, the mean ε₂, smoothed by 0.1 eV, has a peak of 7.8 at 7.8 eV."]}, "run_times": {"this_property": ["HSE06 single point with band energies (44 atoms, 9 k-points, bands at 7 k-points): 50 s on 32 vCPUs (AMD EPYC).", "r²SCAN single point with independent-particle optics (44 atoms, 18 k-points, 364 bands, k·p interpolation between the k-points): 68 s on 16 vCPUs (AMD EPYC).", "r²SCAN single point with independent-particle optics (44 atoms, 18 k-points, 1 k-point for the optics, 82 empty bands): 28 s on 16 vCPUs (AMD EPYC).", "Together these used 52 vCPU-minutes."]}}